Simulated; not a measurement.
{"formula": "Nd6Mg23C", "space_group": "Fm-3m", "property": "optical response and colour of a metal", "method": {"name": "r²SCAN", "program": "our DFT code", "known_error": "In our tests on 21 metals, its reflectance near 633 nm missed the measured one by 4 percentage points in the median, but by 19 to 28 in copper, TiN and AuAl₂, and in an earlier test by 38 in VN."}, "notes": ["The spectrum is that of independent particles, without local fields or spin–orbit coupling. The free electrons' damping isn't calculated, but taken as 0.1 eV. The transitions between bands are smeared by 0.1 eV, and their lifetimes, which would smooth peaks and dips, are left out.", "A reflectance is a flat surface's at normal incidence, and the colour is that of its mirror reflection in daylight. They and ε are means over polarisations. The film is free-standing and has that mean ε, and the sunlight is AM1.5G. The sphere is far smaller than the wavelength, and a value for a range is a mean over photon energy. The dip is the lowest clear local minimum from 390 to 750 nm, and its place is only rough.", "The 4f electrons of Nd are held in the core, so every transition from or to them is missing.", "The lowest plasmon is taken as the first energy at which ε₁ rises through zero with an ε₂ under 2, or under 5 if that zero is sharp. The strongest peak of energy loss can lie far higher. Over 8 eV ε₁ often grazes zero, so the plasmon can be many eV wide, and another zero could have counted. Its energy hasn't been tested against measurement.", "The remaining notes are on the crystal's structure and ground state.", "Nd is calculated as trivalent, with its 4f electrons held in the core, so their moment and levels are left out. Its PAW file is pslibrary's, regenerated with an added f projector that was set by agreement with VASP."], "structure": {"cell": {"a": 14.382}, "sites": [["Nd", "24e", 0.3168, 0, 0], ["Mg", "4a", 0, 0, 0], ["Mg", "24d", 0, 0.25, 0.25], ["Mg", "32f", 0.1206, 0.1206, 0.1206], ["Mg", "32f", 0.3284, 0.3284, 0.3284], ["C", "4b", 0.5, 0.5, 0.5]], "relaxed_in": "r²SCAN", "starting_structure": "a measured one from the Crystallography Open Database"}, "values": {"unscreened_plasma_energy_of_free_electrons_eV": 1.92, "lowest_plasmon_eV": 11.19, "interband_onset_eV": null, "reflectance_percent": {"450 nm": 72, "550 nm": 63, "633 nm": 65, "650 nm": 65}, "permittivity_at_633_nm": {"ε1": -10, "ε2": 24}, "dip_in_reflectance": {"wavelength_nm": 700, "reflectance_percent": 62}, "interband_ε2": {"0.5 eV": 69, "0.75 eV": 88, "1 eV": 58, "1.25 eV": 43, "1.5 eV": 32, "2 eV": 23, "3 eV": 8.9, "5 eV": 2.7}, "plasmonic_quality_−ε1/ε2_at_633_nm": 0.43, "colour_CIELAB": {"L*": 84, "a*": 4, "b*": -5, "C*": 6}, "sunlight_absorbed_by_an_opaque_piece_percent": 32, "daylight_through_a_10_nm_film_percent": 20, "absorption_of_a_small_sphere_in_water_um2_per_um3": {"400 to 700 nm": 13, "700 to 1350 nm": 4.0}, "mean_interband_ε2_from_800_to_2500_nm": 59}, "ground_state": {"method": "r²SCAN", "program": "our DFT code", "energy_above_hull_meV_per_atom": 0, "magnetic_order_without_4f_moments": "none"}, "notes_on_the_results": {"notes": ["The mean ε₁ first rises through zero at 0.29 eV, but with an ε₂ of 101 that is too damped to count as a plasmon. The lowest zero that is sharp, or has little loss, is the plasmon at 11.19 eV.", "Up to 8 eV, the mean ε₂ of the transitions between bands has a local peak of 87 at 0.7 eV. It is already over 1 at 0.3 eV, the lowest energy that is looked at, so no onset is given. A clear window, in which it stays under 1 just above the plasmon, is looked for only where the plasmon lies under 5 eV.", "The absorption of a small sphere of it in water has no strong, clear peak between 0.5 and 5 eV, but rises to 198 μm² per μm³ by 5 eV. The sphere's plasmon needs ε₁ near −3.5 and a small ε₂."]}, "run_times": {"this_property": ["Our DFT code, r²SCAN single point with independent-particle optics (30 atoms, 5×5×5 k-mesh, 386 bands, k·p interpolation between the k-points): 57 s on 16 vCPUs (AMD EPYC)."]}}